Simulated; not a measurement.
{"formula": "Bi2MnInO6", "space_group": "P1", "property": "band gap and magnetic moments under pressure", "method": {"name": "r²SCAN+U (U = 1.7 eV on Mn), from cells of slightly less and more volume with the shape and atoms relaxed, at 0 K", "program": "dft", "known_error": "In our tests of r²SCAN on nine mostly stiff crystals without moments, the gap's dE/d ln V was on average 1.0 eV from the measured one and its dE/dP 7 meV per GPa, though a soft crystal's error per GPa can be many times that, and those tests say nothing of a magnet's slopes."}, "notes": ["The slopes leave out spin–orbit coupling, which can change them.", "The remaining notes are on the crystal's structure and ground state.", "In our tests on oxides, the gap in r²SCAN with a U missed measured ones by 0.5 eV on average, and was about as often too wide as too narrow.", "r²SCAN+U can choose the wrong magnetic order, or give one to a crystal that really has none."], "values": {"gap_slope_with_pressure_meV_per_GPa": -34.6, "gap_slope_with_log_volume_eV": 2.85, "least_direct_gap_slope_with_log_volume_eV": 1.79, "log_moment_slope_with_log_volume": 0.13, "hydrostatic_bulk_modulus_GPa": 82.4}, "structure": {"cell": {"a": 5.511, "b": 5.68, "c": 5.847, "alpha": 118.57, "beta": 117.42, "gamma": 90.43}, "sites": [["Bi", "1a", 0, 0, 0], ["Bi", "1a", 0.4708, 0.4914, 0.9851], ["Mn", "1a", 0.708, 0.1394, 0.4136], ["In", "1a", 0.2056, 0.6583, 0.4309], ["O", "1a", 0.0424, 0.361, 0.9228], ["O", "1a", 0.3578, 0.8287, 0.894], ["O", "1a", 0.406, 0.3108, 0.4162], ["O", "1a", 0.5376, 0.8396, 0.4228], ["O", "1a", 0.8498, 0.3439, 0.2939], ["O", "1a", 0.9286, 0.8873, 0.3075]], "relaxed_in": "r²SCAN+U (U = 1.7 eV on Mn)", "starting_structure": "a calculated one from the Alexandria database"}, "ground_state": {"method": "r²SCAN+U", "program": "dft", "energy_above_hull_meV_per_atom": 49, "band_gap_eV": 1.24, "band_gap_with_spin_orbit_eV": 1.23, "magnetic_order": "ferromagnetic"}, "notes_on_the_results": {"notes": ["With 2% less and more volume (steps of 0.02 in ln V), and the shape and atoms relaxed, in the same magnetic order, the pressure changes by +1.80 and −1.50 GPa, which is a bulk modulus of 82.4 GPa. Each 1% of volume changes a by 0.12%, b by 0.32% and c by 0.22%, and the angles too.", "The r²SCAN+U gap changes by −55 meV when squeezed and by +59 meV when stretched, so dE/d ln V is 2.85 eV and dE/dP is −34.6 meV per GPa.", "The least direct gap changes by −35 meV when squeezed and by +37 meV when stretched, so its dE/d ln V is 1.79 eV and its dE/dP is −21.7 meV per GPa.", "The integral of the spin density's size, which is 0.43 μB per atom, changes by −0.26% when squeezed and by +0.24% when stretched, so d ln m/d ln V is 0.13. The net moment doesn't change.", "The remaining notes are on the crystal's structure and ground state.", "The gap depends on the magnetic order: on the k-points of the final runs in r²SCAN+U, an order with opposed spins at +2.1 meV per Mn has a gap about 0.3 eV wider than the given order's."]}, "run_times": {"this_property": ["r²SCAN+U relaxation in a fixed cell, 11 runs (10 atoms, 7×7×7 k-mesh, spin-polarised): from 30 s (3 steps) to 3.0 min (6 steps) on 16 vCPUs, summing to 14 min.", "r²SCAN+U single point with band energies, 3 runs (10 atoms, 7×7×7 k-mesh, bands at 129 k-points, spin-polarised): 16 to 52 s each on 16 vCPUs, summing to 2.0 min.", "Together these used 4.3 vCPU-hours."]}}